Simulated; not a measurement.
{"formula": "MgCr2O4", "space_group": "Fd-3m", "property": "relaxed structure and ground state", "method": {"name": "HSEsol", "program": "dft", "in_general": "The crystal is relaxed with density functional theory in a plane-wave PAW code, using HSEsol, a hybrid of PBEsol with a quarter of exact exchange at short range, with spin. DFT starts from a learned potential's guess (PET-MAD or PET-OMat) where that lies near the starting structure, and from the starting structure too where the guess goes far. A few collinear magnetic orders are tried wherever a moment survives, and the relaxation keeps the starting symmetry unless such an order lowers it. All this is at 0 K, for perfectly ordered crystals, without zero-point energy, spin–orbit coupling, a Hubbard U or long-range dispersion forces. Here r²SCAN relaxes each crystal first and searches its magnetic orders. HSEsol then relaxes it again on a coarser k-mesh, and its energy is corrected to the usual mesh by the change that r²SCAN shows between the two. In HSE06, where we tested it, that leaves an error of about 2 meV per atom in an insulator, and up to 20 in a metal. Where both functionals give a crystal no moments and a gap of over 0.15 eV, and r²SCAN shows that the coarser mesh displaces its structure, that is corrected in the same way.", "caveats": ["HSEsol keeps HSE06's screening length, which HSE06's authors chose partly by its agreement with 13 solids' measured band gaps, and this crystal may have been among them."]}, "values": {"volume_Å3_per_atom": 10.07, "density_g_per_cm3": 4.53, "formation_energy_eV_per_atom": -2.625, "band_gap_eV": 4.63, "least_direct_gap_eV": 4.63, "magnetic_order": "antiferromagnetic", "net_spin_moment_μB_per_formula_unit": 0.0, "largest_atomic_spin_moment_μB": 2.43}, "structure": {"origin_choice": 2, "cell": {"a": 8.262}, "sites": [["Mg", "8a", 0.125, 0.125, 0.125], ["Cr", "16d", 0.5, 0.5, 0.5], ["O", "32e", 0.2615, 0.2615, 0.2615]], "relaxed_in": "HSEsol", "starting_structure": "a measured one from the Crystallography Open Database", "before_relaxation": {"space_group": "Fd-3m", "origin_choice": 2, "cell": {"a": 8.327}, "sites": [["Mg", "8a", 0.125, 0.125, 0.125], ["Cr", "16d", 0.5, 0.5, 0.5], ["O", "32e", 0.2589, 0.2589, 0.2589]]}}, "measured": ["Measured at an unlisted temperature: a = 8.329 Å (Tarantino et al., IUCrJ, 2016; COD 1543900). The relaxed volume is 2.4% smaller. In the measured cell, the relaxed fractional coordinates put every atom within 0.01 Å of its measured place.", "The calculation began from the structure of COD 1533115 (Ehrenberg et al., Powder Diffraction 17, 230, 2002)."], "notes_on_the_results": {"notes": ["Relaxed MgCr₂O₄: space group Fd-3m, 14 atoms in the primitive cell, 10.07 Å³ per atom, 4.53 g/cm³", "Neighbours: Mg has 4 O at 1.95 Å [MgO₄ tetrahedron]. Cr has 6 O at 1.97 Å [CrO₆ octahedron, angles 84 to 96°]. O has 1 Mg at 1.95 Å and 3 Cr at 1.97 Å. The shortest Cr–Cr distance is 2.92 Å, Mg–Cr 3.43 Å and Mg–Mg 3.58 Å.", "Formation energy: −2.625 eV per atom, from hcp Mg (space group P6_3/mmc), antiferromagnetic bcc Cr (space group Im-3m) and O₂ molecules.", "Magnetism: antiferromagnetic, with no net moment. Spins are opposed in 2/3 of the Cr–Cr pairs at 2.92 Å. The spins form (210) layers 0.9 Å apart, two up and two down. The moments within atomic spheres, whose radii are about 0.4 of each atom's shortest bond and so grow with it, are Cr ±2.43 μB. r²SCAN searched the magnetic orders from six collinear starts, and its best with opposed spins was then relaxed in HSEsol, as were parallel spins. In HSEsol it lies 35 meV per Cr below them. In r²SCAN itself, the best order with opposed spins lies 38 meV per Cr below parallel spins.", "This order strains the crystal by up to 0.4% and shifts atoms by up to 0.01 Å, which is averaged out in the structure above.", "r²SCAN had relaxed the crystal to 10.33 Å³ per atom.", "Band gap (HSEsol): 4.63 eV, direct. That is in the zone of the magnetic cell, which is twice as large as the crystal's primitive cell and folds its bands. On this structure r²SCAN's gap is 2.82 eV, and direct."]}, "run_times": {"this_calculation": ["The learned potential PET-OMat, first guess at the structure, which DFT may not use (14 atoms): 10 s on 4 vCPUs (Intel Xeon).", "r²SCAN single point, 11 runs: from 3 s (14 atoms, 4×4×4 k-mesh, light settings) to 8 s (28 atoms, 32 k-points, spin-polarised) on 4 vCPUs (AMD EPYC), summing to 58 s.", "r²SCAN single point, 2 runs (28 atoms, 150 k-points, spin-polarised): 14 to 20 s each on 16 vCPUs (AMD EPYC).", "r²SCAN relaxation (14 atoms, 4×4×4 k-mesh, spin-polarised, 5 steps): 9 s on 4 vCPUs (AMD EPYC).", "r²SCAN relaxation (28 atoms, 36 k-points, spin-polarised, 5 steps): 12 s on 16 vCPUs (AMD EPYC).", "HSEsol single point, 5 runs (spin-polarised): from 47 s (14 atoms, 4×4×4 k-mesh) to 4.1 min (28 atoms, 32 k-points) on 16 vCPUs, summing to 9.7 min.", "PBEsol+U single point, 2 runs (spin-polarised): 3 s (14 atoms, 16 k-points) and 6 s (28 atoms, 8 k-points) on 4 vCPUs (AMD EPYC).", "HSEsol relaxation, 2 runs (spin-polarised): 4.1 min (14 atoms, 4×4×4 k-mesh, 4 steps) and 10 min (28 atoms, 32 k-points, 5 steps) on 16 vCPUs (AMD EPYC).", "r²SCAN single point with band energies, 3 runs (28 atoms, 150 k-points, spin-polarised): from 15 s (bands at 23 k-points) to 32 s (bands at 65 k-points) on 16 vCPUs (AMD EPYC), summing to 71 s.", "Together these used 7.0 vCPU-hours."]}}